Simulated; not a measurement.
{"formula": "CuRh2O4", "space_group": "I4_1/amd", "property": "plasma frequency and Fermi velocity", "method": {"name": "r²SCAN", "program": "The DFT code and BoltzTraP2 26.3.1", "known_error": "In our tests on 28 metals, its plasma frequencies missed the measured ones by 13% in the median and were mostly too high, most of all in the magnets Fe and FeSn, at 1.7 and 2.6 times the measured."}, "notes": ["BoltzTraP2 interpolated the bands from 349 irreducible k-points. The sums over the Fermi surface are at 300 K, without spin–orbit coupling. The plasma frequency is Drude's, unscreened. All electrons are taken to have one mean free path λ, which isn't calculated. Correlations that make electrons heavier are left out.", "These are the figures of the magnetic order that is given, and can change much with that order.", "The remaining notes are on the crystal's structure and ground state.", "A real form can lie above another if it is made at high pressure or temperature. DFT can also misrank two forms, as r²SCAN puts rutile above anatase, and hcp Co above bcc.", "r²SCAN binds monovalent Cu in oxides too weakly against divalent Cu and the metal, by about 0.1 eV for each Cu atom in our test against measurement. So it makes Cu₂O unstable against CuO and Cu, though the real one is stable.", "Without a U, r²SCAN can turn an insulating oxide or halide with moments into a metal.", "r²SCAN can give a metal moments that are too large, or that the real one lacks, and can choose the wrong order."], "caution": "The crystal's structure or ground state is in some doubt; see the notes after the results.", "values": {"plasma_frequency_eV": 1.16, "rms_fermi_velocity_1e5_m_per_s": 1.35, "resistivity_times_mean_free_path_1e-16_ohm_m2": 54.7, "lowest_plasma_frequency_eV": 0.94, "highest_plasma_frequency_eV": 1.5, "resistivity_times_mean_free_path_along_best_axis_1e-16_ohm_m2": 36.2, "resistivity_times_mean_free_path_along_worst_axis_1e-16_ohm_m2": 73.6, "spin_polarisation_of_current_percent": -99}, "structure": {"origin_choice": 2, "cell": {"a": 6.155, "c": 8.045}, "sites": [["Cu", "4a", 0, 0.75, 0.125], ["Rh", "8d", 0, 0, 0.5], ["O", "16h", 0, 0.0326, 0.2473]], "relaxed_in": "r²SCAN", "starting_structure": "a measured one from the Crystallography Open Database"}, "ground_state": {"method": "r²SCAN", "program": "dft", "energy_above_hull_meV_per_atom": 19, "magnetic_order": "ferromagnetic"}, "notes_on_the_results": {"notes": ["The plasma frequency is 0.94 eV in the ab plane and 1.50 along c, with a root mean square of 1.16.", "The resistivity times λ is 73.6 × 10⁻¹⁶ Ω m² in the ab plane and 36.2 along c, with a harmonic mean of 54.7.", "The mean plasma frequency is 0.06 eV for the majority spin and 1.16 eV for the minority spin, which add in squares. In these sums the two spins have 0.00 and 0.30 states per eV and atom. With one relaxation time, the current's spin polarisation is 99%, in favour of the minority spin.", "The remaining notes are on the crystal's structure and ground state.", "The crystal lies 19 meV per atom above another structure of this formula, one built by analogy with a form of NaRh₂O₄, in space group Pnma."]}, "run_times": {"this_property": ["r²SCAN single point with band energies, 5 runs (14 atoms, 576 k-points, spin-polarised): from 17 s (bands at 59 k-points) to 81 s (bands at 349 k-points) on 16 vCPUs (AMD EPYC), summing to 3.2 min.", "BoltzTraP2, band interpolation and Boltzmann transport, 3 runs (14 atoms): from 7 s (14 bands, 59 irreducible k-points) to 8 s (14 bands, 349 irreducible k-points) on 4 vCPUs (AMD EPYC), summing to 22 s.", "Together these used 53 vCPU-minutes."]}}